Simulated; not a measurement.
{"guest": "Br", "face": "NiSi(111)", "about": "Br in place of Si, from the face inwards. That bears on whether it gathers at the face of a growing film of NiSi, or is buried in it. The face was cut from the crystal with a = 5.16, b = 3.36, c = 5.60 Å, with Ni and Si outermost.", "method": "Plane-wave PAW DFT in VASP 6.6.1, with its usual datasets at 450 eV. rev-vdW-DF2 made the structures, from the proposals of the learned potential PET-MAD. RPBE, BEEF-vdW and r²SCAN+rVV10 are single points on those, with all lengths scaled to each one's own lattice. The face is an ideal one, in a small cell with no other defect, and energies are electronic unless they say otherwise. The slab is Ni36Si40, 10.7 Å thick with its lowest 26 atoms held, in a cell of 0.77 nm² by 24.3 Å. Its k-mesh is 2×3 shifted for structures and 4×5 shifted for energies, which are extrapolated from a Gaussian smearing of 0.2 eV, and have a dipole correction. The slab's runs have no spin, and each state was tested for a magnet from one start in rev-vdW-DF2. As the clean slab relaxed, an atom moved by 0.33 Å from the ideal cut. Against rev-vdW-DF2's, lengths are +1.0% in RPBE, +0.5% in BEEF-vdW, -0.8% in r²SCAN+rVV10. The guest is counted from HBr less ½ H2, in the gas, and the atom that it replaces from solid Si, which needn't be in equilibrium with this compound.", "search": "One Si atom was replaced in each of 4 of its planes. At each site, PET-MAD relaxed 32 starts up to 1.5 Å off the site, and DFT the lowest one or two that stayed within 2.4 Å of it and left the other atoms on theirs. Any structure in which whole planes of the film had slid was set aside, even if lower, since these values are for the unfaulted film. The guest may be lower between the atoms, on top of the face, or where a neighbour has filled the site, none of which is sought here, and nor is any barrier.", "known_errors": ["Our check against measurements, mostly quoted ones, had only lone atoms in pure metals, with no halogen and only two on a lattice site. It added the interstitials' zero-point energies. For the deepest H's energy against the enthalpy of solution in the bulk, in 14 cases (H), rev-vdW-DF2 was off by a mean 0.11 eV (24% of their mean size), and by 21% in the changes between them, which met our mark. The first figure is 42% in RPBE, 52% in BEEF-vdW and 23% in r²SCAN+rVV10. For the face's state against the deepest, beside the enthalpy of segregation, in 15 cases (C, S, Si and H), rev-vdW-DF2 was off by a mean 0.29 eV (23% of their mean size), and by 56% in the changes between them, which missed our mark. The first figure is 25% in RPBE, 25% in BEEF-vdW and 30% in r²SCAN+rVV10. Those on a lattice site were off by 0.70 eV (50%) and 0.75 eV (79%), against measurements that we had marked beforehand as weak.", "In random samples, the differences between a case's states and tops moved by a mean 0.01 eV (1% of their mean size) and at most 0.10 eV, in 174 cases, with two more k-points each way in rev-vdW-DF2. Lone atoms' formation energies then moved by a mean 0.01 eV (1% of their mean size) and at most 0.14 eV, in 171 cases. The Bader charges' grid wasn't tested.", "Our DFT code, a second code with its own datasets, differed on the energies between states and tops by a mean 0.02 eV (1% of their mean size) and at most 0.14 eV, in 122 cases, and in r²SCAN+rVV10 by a mean 0.02 eV (1% of their mean size) and at most 0.15 eV, in 122 cases. It didn't repeat the formation energies.", "On lattice sites, a larger slab moved those differences in rev-vdW-DF2 by a mean 0.11 eV (13% of their mean size) and at most 0.53 eV, in 18 cases, and the formation energies by a mean 0.09 eV (5% of their mean size) and at most 0.59 eV, in 20 cases.", "Between the atoms, a larger slab moved those differences in rev-vdW-DF2 by a mean 0.08 eV (4% of their mean size) and at most 0.37 eV, in 9 cases, and the formation energies by a mean 0.05 eV (4% of their mean size) and at most 0.20 eV, in 9 cases.", "With three times the starts, on the same potential, 1 of 119 states and 1 of 15 tops were new or over 0.05 eV lower."], "sites": [{"site_under_the_outermost_atoms_Å": 0.0, "the_guest_lies": "in the site", "formation_energy_eV": {"rev-vdW-DF2": -0.14, "RPBE": 0.35, "BEEF-vdW": -0.06, "r²SCAN+rVV10": -0.07, "range": "0.49 eV, 316% of their mean size", "signs": "differ"}, "energy_over_that_at_4.9_Å_eV": {"rev-vdW-DF2": -3.16, "RPBE": -3.27, "BEEF-vdW": -3.33, "r²SCAN+rVV10": -3.49, "range": "0.33 eV, 10% of their mean size", "signs": "agree"}, "in_rev-vdW-DF2": {"move_off_the_site_Å": 0.67, "height_over_the_clean_face's_outermost_atoms_Å": 0.61, "nearest_neighbours_Å": {"Ni": [2.46, 2.65, 2.66, 2.84]}, "bader_charge_e": -0.36, "largest_move_of_a_film_atom_Å": 0.16, "it_and_its_neighbours_Å": "Br 0.00 0.00 0.61; Ni 0.56 -2.09 -0.56; Ni -2.52 0.10 -0.19; Ni 1.73 0.10 -1.41; Ni -0.70 1.53 -1.69"}}, {"site_under_the_outermost_atoms_Å": 0.3, "the_guest_lies": "beside or over the vacancy, rather than in it", "formation_energy_eV": {"rev-vdW-DF2": -0.29, "RPBE": 0.08, "BEEF-vdW": -0.32, "r²SCAN+rVV10": -0.3, "range": "0.40 eV, 162% of their mean size", "signs": "differ"}, "energy_over_that_at_4.9_Å_eV": {"rev-vdW-DF2": -3.3, "RPBE": -3.55, "BEEF-vdW": -3.59, "r²SCAN+rVV10": -3.72, "range": "0.42 eV, 12% of their mean size", "signs": "agree"}, "in_rev-vdW-DF2": {"move_off_the_site_Å": 1.41, "height_over_the_clean_face's_outermost_atoms_Å": 1.03, "nearest_neighbours_Å": {"Ni": [2.37, 2.38]}, "bader_charge_e": -0.38, "largest_move_of_a_film_atom_Å": 0.18, "it_and_its_neighbours_Å": "Br 0.00 0.00 1.03; Ni -0.21 1.82 -0.47; Ni 1.98 0.34 -0.24"}}, {"site_under_the_outermost_atoms_Å": 2.5, "the_guest_lies": "in the site", "formation_energy_eV": {"rev-vdW-DF2": 2.97, "RPBE": 3.6, "BEEF-vdW": 3.24, "r²SCAN+rVV10": 3.37, "range": "0.63 eV, 19% of their mean size", "signs": "agree"}, "energy_over_that_at_4.9_Å_eV": {"rev-vdW-DF2": -0.05, "RPBE": -0.02, "BEEF-vdW": -0.03, "r²SCAN+rVV10": -0.05, "range": "0.03 eV, of values near zero", "signs": "too near zero to tell"}, "in_rev-vdW-DF2": {"move_off_the_site_Å": 0.16, "height_over_the_clean_face's_outermost_atoms_Å": -2.38, "nearest_neighbours_Å": {"Ni": [2.4, 2.46, 2.46, 2.49, 2.5, 2.54], "Si": [2.89]}, "bader_charge_e": -0.29, "largest_move_of_a_film_atom_Å": 0.33, "it_and_its_neighbours_Å": "Br 0.00 0.00 -2.38; Ni 1.69 0.00 -4.09; Ni 0.66 -2.30 -2.96; Ni -0.37 0.21 0.05; Ni -0.77 1.46 -4.24; Ni 1.56 1.70 -1.40; Ni -2.53 0.06 -2.63; Si -1.70 -2.20 -3.18"}}, {"site_under_the_outermost_atoms_Å": 4.9, "the_guest_lies": "in the site", "formation_energy_eV": {"rev-vdW-DF2": 3.02, "RPBE": 3.63, "BEEF-vdW": 3.27, "r²SCAN+rVV10": 3.42, "range": "0.61 eV, 18% of their mean size", "signs": "agree"}, "in_rev-vdW-DF2": {"move_off_the_site_Å": 0.1, "height_over_the_clean_face's_outermost_atoms_Å": -4.89, "nearest_neighbours_Å": {"Ni": [2.36, 2.45, 2.45, 2.46, 2.5, 2.51], "Si": [2.87]}, "bader_charge_e": -0.3, "largest_move_of_a_film_atom_Å": 0.24, "it_and_its_neighbours_Å": "Br 0.00 0.00 -4.89; Ni 1.74 0.02 -6.49; Ni 1.60 1.66 -4.05; Ni -0.71 1.45 -6.73; Ni 0.71 -2.29 -5.44; Ni -0.18 0.21 -2.40; Ni -2.50 0.03 -5.14; Si 0.62 -2.07 -3.00"}}], "doubts": ["Some of these results are doubtful; see the notes after them."], "notes_on_the_results": {"doubts": ["The state at 0.0 Å isn't the lowest that was found. A structure with the guest over 2.4 Å from the site lies 0.06 eV lower, in rev-vdW-DF2 on the structures' mesh, and such structures weren't sought for themselves."]}, "run_times": ["rev-vdW-DF2 single points on a crystal at several volumes in VASP, 2 runs (2 to 8 atoms): 395 to 1,259 s each on 16 vCPUs (AMD EPYC).", "RPBE single points on a crystal at several volumes in VASP, 2 runs (2 to 8 atoms): 23 to 200 s each on 16 vCPUs (AMD EPYC).", "BEEF-vdW single points on a crystal at several volumes in VASP, 2 runs (2 to 8 atoms): 395 to 592 s each on 16 vCPUs (AMD EPYC).", "r²SCAN+rVV10 single points on a crystal at several volumes in VASP, 2 runs (2 to 8 atoms): 367 to 719 s each on 16 vCPUs (AMD EPYC).", "a search with the learned potential PET-MAD, 5 runs (76 atoms): 55 to 121 s each on 16 vCPUs (AMD EPYC, Intel Xeon).", "rev-vdW-DF2 relaxation of a slab in VASP, with the learned potential PET-MAD choosing the steps, 7 runs (76 atoms): 688 to 814 s each on 16 vCPUs (AMD EPYC, Intel Xeon).", "rev-vdW-DF2 single point on a slab in VASP, with Bader's charges by critic2, 5 runs (76 atoms): 535 to 1,120 s each on 16 vCPUs (AMD EPYC, Intel Xeon).", "RPBE, BEEF-vdW and r²SCAN+rVV10 single points on a slab in VASP, 5 runs (76 atoms): 3,168 to 3,864 s each on 16 vCPUs (AMD EPYC, Intel Xeon).", "rev-vdW-DF2 test for spin in VASP, 5 runs (76 atoms): 1,607 to 5,546 s each on 16 vCPUs (AMD EPYC, Intel Xeon).", "rev-vdW-DF2 relaxation of a molecule, and its single points in four functionals, in VASP, 2 runs (2 atoms): 132 to 145 s each on 16 vCPUs (AMD EPYC)."]}